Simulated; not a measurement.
{"formula": "Ca2NiIr3Sb4", "space_group": "P-4m2", "property": "Mössbauer parameters", "of": {"nucleus": "193Ir"}, "method": {"name": "r²SCAN", "program": "dft", "known_error": "These runs use's own PAW data, which differ from the ground state's."}, "notes": ["Spin–orbit coupling is left out, which can move the gradients at and beside Ir and Sb. In our tests it moved some heavy elements' by next to nothing, and Bi's in Bi₂Se₃ by over half."], "structure": {"cell": {"a": 4.513, "c": 10.434}, "sites": [["Ca", "2g", 0, 0.5, 0.243], ["Ni", "1a", 0, 0, 0], ["Ir", "1b", 0.5, 0.5, 0], ["Ir", "2g", 0, 0.5, 0.626], ["Sb", "1c", 0.5, 0.5, 0.5], ["Sb", "1d", 0, 0, 0.5], ["Sb", "2g", 0, 0.5, 0.8741]], "relaxed_in": "r²SCAN", "starting_structure": "a calculated one from the Alexandria database"}, "values": {"sites": {"Ir1": {"isomer_shift_mm_per_s": -0.61, "quadrupole_splitting_mm_per_s": -0.3, "Vzz_1e21_V_per_m2": -1.92, "asymmetry": 0, "Vzz_axis": "along c"}, "Ir2": {"isomer_shift_mm_per_s": 0.13, "quadrupole_splitting_mm_per_s": -1.26, "Vzz_1e21_V_per_m2": -8.15, "asymmetry": 0.13, "Vzz_axis": "along c (towards a neighbouring Sb)"}}, "mean_isomer_shift_mm_per_s": -0.12}, "ground_state": {"method": "r²SCAN", "program": "dft", "energy_above_hull_meV_per_atom": 84, "magnetic_order": "none"}, "notes_on_the_results": {"notes": ["The parameters are for atoms at rest. Velocities are for the γ ray of 73 keV. The splitting has the sign of eQVzz, for the ground level's tabulated quadrupole moment Q of +751 mb (Stone, IAEA, INDC(NDS)-0833, 2021). A site's number counts its element's sites in the structure's order.", "By Löwdin's projections in the DFT code, Ir1's d orbitals hold 8.31 electrons, and dxy + dx²−y² − (dxz + dyz)/2 − dz² is −0.14, with z along the axis of Vzz; Ir2's d orbitals hold 8.29 electrons, and dxy + dx²−y² − (dxz + dyz)/2 − dz² is −0.14, with z along the axis of Vzz. These counts move charge from anions to cations, so they compare only between sites with like neighbours, and to about 0.03 electron. A positive imbalance makes Vzz more positive, but uneven p orbitals, which aren't counted, often outweigh it.", "The isomer shift is against Ir metal, from the density at the nucleus by a straight line that is fitted to the measured shifts of 7 sites. So few sites make the known error itself unsure, and five of them are complex ions, which we calculated in salts of our own choice."]}, "run_times": {"this_property": ["r²SCAN single point with electric field gradients (10 atoms, 1,960 k-points): 5.1 min on 4 vCPUs (Intel Xeon).", "r²SCAN single point with electric field gradients on a coarser k-mesh as a check (10 atoms, 864 k-points): 39 s on 4 vCPUs (Intel Xeon).", "r²SCAN single point (10 atoms, 432 k-points): 59 s on 4 vCPUs (Intel Xeon).", "Together these used 27 vCPU-minutes."]}}